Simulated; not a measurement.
{"formula": "PdGe", "space_group": "Pnma", "property": "relaxed structure and ground state", "method": {"name": "LAK", "program": "VASP 6.6.1", "in_general": "The crystal is relaxed with density functional theory in VASP, a plane-wave PAW code, using LAK, a meta-GGA functional, with spin. DFT starts from a learned potential's guess (PET-MAD or PET-OMat) where that lies near the starting structure, and from the starting structure too where the guess goes far. A few collinear magnetic orders are tried wherever a moment survives, and the relaxation keeps the starting symmetry unless such an order lowers it. All this is at 0 K, for perfectly ordered crystals, without zero-point energy, spin–orbit coupling, a Hubbard U or long-range dispersion forces. VASP gives the energies, forces and stresses, and our own optimiser moves the atoms and the cell, with the stress corrected for the finite cutoff."}, "structure": {"cell": {"a": 5.903, "b": 3.565, "c": 6.495}, "sites": [["Pd", "4c", 0.0015, 0.25, 0.1917], ["Ge", "4c", 0.1832, 0.25, 0.5726]], "relaxed_in": "LAK", "starting_structure": "a measured one from the Crystallography Open Database", "before_relaxation": {"space_group": "Pnma", "cell": {"a": 5.782, "b": 3.481, "c": 6.259}, "sites": [["Pd", "4c", 0.005, 0.25, 0.188], ["Ge", "4c", 0.19, 0.25, 0.575]]}}, "values": {"volume_Å3_per_atom": 17.09, "density_g_per_cm3": 8.7, "formation_energy_eV_per_atom": -0.286, "band_gap_eV": 0.0, "magnetic_order": "none"}, "measured": ["Measured at an unlisted temperature: a = 5.782 Å, b = 3.481 Å and c = 6.259 Å (Zeitschrift für Metallkunde 41, 358, 1950; COD 1541126). The relaxed volume is 8.5% larger. In the measured cell, the relaxed fractional coordinates put every atom within 0.05 Å of its measured place."], "notes_on_the_results": {"notes": ["Relaxed PdGe: space group Pnma, 8 atoms in the primitive cell, 17.09 Å³ per atom, 8.70 g/cm³", "Neighbours: Pd has 6 Ge at 2.55 to 2.70 Å and 4 Pd (2 at 3.05 and 2 at 3.06 Å). Ge has 6 Pd at 2.55 to 2.70 Å and 2 Ge at 2.96 Å.", "Formation energy: −0.286 eV per atom, from fcc Pd (space group Fm-3m, ferromagnetic in LAK, unlike the real metal) and Ge (space group Fd-3m).", "Magnetism: no moments. No lower state came from starting with parallel spins.", "Band gap (LAK): none, so it is a metal. The density of states at the Fermi level, averaged over about 0.1 eV, is 0.28 per eV per atom."]}, "run_times": {"this_calculation": ["VASP, LAK single point, 3 runs (8 atoms, light settings): from 1.7 min (168 k-points) to 4.8 min (168 k-points, spin-polarised) on 4 vCPUs (Intel Xeon), summing to 8.6 min.", "VASP, LAK single point (8 atoms, 320 k-points): 1.8 min on 16 vCPUs (Intel Xeon).", "The learned potential PET-OMat, finite-difference Hessian to precondition DFT's relaxation, 2 runs (8 atoms): 7 to 11 s each on 4 vCPUs (Intel Xeon).", "VASP, LAK relaxation, 2 runs (8 atoms): 6.3 min (320 k-points, 4 steps) and 7.7 min (160 k-points, 8 steps) on 16 vCPUs (Intel Xeon).", "VASP, LAK single point with band energies (8 atoms, 320 k-points, bands at 170 k-points): 5.3 min on 16 vCPUs (Intel Xeon).", "Together these used 6.2 vCPU-hours."]}}